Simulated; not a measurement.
{"formula": "TaCoPd", "space_group": "Cmcm", "property": "optical response and colour of a metal", "method": {"name": "r²SCAN", "program": "dft", "known_error": "In our tests on 21 metals, its reflectance near 633 nm missed the measured one by 4 percentage points in the median, but by 19 to 28 in copper, TiN and AuAl₂, and in an earlier test by 38 in VN."}, "notes": ["The spectrum is that of independent particles, without local fields or spin–orbit coupling. The free electrons' damping isn't calculated, but taken as 0.1 eV. The transitions between bands are smeared by 0.1 eV, and their lifetimes, which would smooth peaks and dips, are left out.", "A reflectance is a flat surface's at normal incidence, and the colour is that of its mirror reflection in daylight. They and ε are means over polarisations. The film is free-standing and has that mean ε, and the sunlight is AM1.5G. The sphere is far smaller than the wavelength, and a value for a range is a mean over photon energy. The dip is the lowest clear local minimum from 390 to 750 nm, and its place is only rough.", "These are the figures of the magnetic order that is given, and can change much with that order. The plasma energy and colour can be far off if the moments are false.", "The lowest plasmon is taken as the first energy at which ε₁ rises through zero with an ε₂ under 2, or under 5 if that zero is sharp. The strongest peak of energy loss can lie far higher. Over 8 eV ε₁ often grazes zero, so the plasmon can be many eV wide, and another zero could have counted. Its energy hasn't been tested against measurement.", "The remaining notes are on the crystal's structure and ground state.", "r²SCAN puts the magnetic metals Cr, Fe and Co too low in energy beside many of their compounds, so one that has been made can seem unstable, most of all where that element is among its competing phases.", "r²SCAN can give a metal moments that are too large, or that the real one lacks, and can choose the wrong order."], "values": {"unscreened_plasma_energy_of_free_electrons_eV": 3.15, "least_unscreened_plasma_energy_over_polarisations_eV": 2.64, "polarisation_of_plasmon_and_onset": "along a", "lowest_plasmon_eV": 12.99, "interband_onset_eV": null, "reflectance_percent": {"450 nm": 52, "550 nm": 53, "633 nm": 55, "650 nm": 55}, "permittivity_at_633_nm": {"ε1": 9.7, "ε2": 28}, "dip_in_reflectance": {"wavelength_nm": 440, "reflectance_percent": 52}, "interband_ε2": {"0.5 eV": 30, "0.75 eV": 33, "1 eV": 27, "1.25 eV": 22, "1.5 eV": 24, "2 eV": 27, "3 eV": 23, "5 eV": 12}, "colour_CIELAB": {"L*": 78, "a*": 1, "b*": 0, "C*": 1}, "sunlight_absorbed_by_an_opaque_piece_percent": 46, "daylight_through_a_10_nm_film_percent": 17, "width_of_hyperbolic_range_eV": 0.0, "absorption_of_a_small_sphere_in_water_um2_per_um3": {"400 to 700 nm": 9.0, "700 to 1350 nm": 3.3}, "mean_interband_ε2_from_800_to_2500_nm": 27}, "structure": {"cell": {"a": 3.082, "b": 13.057, "c": 4.269}, "sites": [["Ta", "4c", 0, 0.0939, 0.25], ["Co", "4c", 0, 0.4393, 0.25], ["Pd", "4c", 0, 0.7707, 0.25]], "relaxed_in": "r²SCAN", "starting_structure": "a calculated one from the Alexandria database"}, "ground_state": {"method": "r²SCAN", "program": "dft", "energy_above_hull_meV_per_atom": 14, "magnetic_order": "antiferromagnetic"}, "notes_on_the_results": {"notes": ["The free electrons' plasma energy is 3.15 eV (3.5 along a, 2.6 along b and 3.3 along c). The plasmon is given for light polarised along a, where the crystal conducts best. That polarisation's ε₁ first rises through zero at 0.51 eV, but with an ε₂ of 39 that is too damped to count as a plasmon. The lowest zero that is sharp, or has little loss, is the plasmon at 12.99 eV.", "Up to 8 eV, the mean ε₂ of the transitions between bands has a local peak of 33 at 1.7 eV. For light polarised along a, the ε₂ of the transitions between bands is already over 1 at 0.3 eV, the lowest energy that is looked at, so no onset is given. A clear window, in which it stays under 1 just above the plasmon, is looked for only where the plasmon lies under 5 eV.", "At 633 nm, depending on the polarisation, it reflects 57% along a, 52% along b and 57% along c, a contrast of 5 points.", "The absorption of a small sphere of it in water has no strong, clear peak between 0.5 and 5 eV, but rises to 44 μm² per μm³ by 5 eV. The sphere's plasmon needs ε₁ near −3.5 and a small ε₂.", "From 3.37 eV to 3.79 eV, ε₁ is negative for one polarisation and positive for another, and that is the widest of several such stretches. But to count as hyperbolic it has to be larger in size than ε₂ in both, and no such range is 0.05 eV wide. Within that stretch it comes nearest at 3.51 eV, where ε is −3.0 + 24i along a, 3.3 + 24i along b and −1.5 + 25i along c."]}, "run_times": {"this_property": ["r²SCAN single point with independent-particle optics (6 atoms, 1,120 k-points, 560-point k-mesh for the optics, 107 bands, k·p interpolation between the k-points, spin-polarised): 75 s on 16 vCPUs (AMD EPYC)."]}}